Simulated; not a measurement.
{"formula": "Rb2TeI6", "space_group": "Fm-3m", "property": "the gap and the moments in a hybrid functional", "method": {"name": "a hybrid functional, starting from the crystal as relaxed in r²SCAN+rVV10", "program": "dft", "settings": {"hybrid": "PBE0"}, "run_in": "PBE0", "as_run": ["The DFT code calculated the crystal as relaxed in r²SCAN+rVV10, with no atom moved, in PBE0, which has 25% exact exchange at every range, with the rest of exchange and correlation from PBE."], "in_general": "Bands and any moments are made self-consistent in the hybrid from the ground state's magnetic order, with atoms held and without spin–orbit coupling. The less a crystal screens, the more exact exchange it needs. In our tests against 125 nonmagnetic solids' measured gaps, HSE06 was mostly nearer where PBE0 gave under 5 eV, which averaged 0.5 too wide. PBE0 was nearer above. Beyond 6.5 eV both fell short. The DFT code gives the levels and the moments, and our own scripts find the band edges among them.", "caveats": ["Spin–orbit coupling, which is left out, may narrow this gap. In our tests on 207 iodides, pooled over methods from PBE and r²SCAN to hybrids and G₀W₀, it took 0.2 eV off the gap in the median, and up to 0.5."]}, "notes": ["The DFT code calculated the crystal as relaxed in r²SCAN+rVV10, with no atom moved, in PBE0, which has 25% exact exchange at every range, with the rest of exchange and correlation from PBE."], "values": {"band_gap_by_PBE0_in_eV": 2.3}, "structure": {"cell": {"a": 11.579}, "sites": [["Rb", "8c", 0.25, 0.25, 0.25], ["Te", "4a", 0, 0, 0], ["I", "24e", 0.2535, 0, 0]], "relaxed_in": "r²SCAN+rVV10", "starting_structure": "a calculated one from the Materials Cloud three-dimensional crystals database, as copied in the data set Massive Atomic Diversity"}, "notes_on_the_results": {"notes": ["Band gap (PBE0): 2.30 eV, indirect, from X to L. The least direct gap is 2.71 eV, at L. Spin–orbit coupling, which is left out, may narrow this gap. In our tests on 207 iodides, pooled over methods from PBE and r²SCAN to hybrids and G₀W₀, it took 0.2 eV off the gap in the median, and up to 0.5. r²SCAN+rVV10's own gap is 1.39 eV, from Γ to L, and its least direct gap is 1.77 eV."]}, "run_times": {"this_calculation": ["PBE0 single point (9 atoms, 4×4×4 k-mesh): 36 s on 16 vCPUs (AMD EPYC)."]}}